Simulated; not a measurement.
{"formula": "Ti3Ru2", "space_group": "P4/mmm", "property": "optical response and colour of a metal", "method": {"name": "r²SCAN", "program": "dft", "known_error": "In our tests on 21 metals, its reflectance near 633 nm missed the measured one by 4 percentage points in the median, but by 19 to 28 in copper, TiN and AuAl₂, and in an earlier test by 38 in VN."}, "notes": ["The spectrum is that of independent particles, without local fields or spin–orbit coupling. The free electrons' damping isn't calculated, but taken as 0.1 eV. The transitions between bands are smeared by 0.1 eV, and their lifetimes, which would smooth peaks and dips, are left out.", "A reflectance is a flat surface's at normal incidence, and the colour is that of its mirror reflection in daylight. They and ε are means over polarisations. The film is free-standing and has that mean ε, and the sunlight is AM1.5G. The sphere is far smaller than the wavelength, and a value for a range is a mean over photon energy.", "The lowest plasmon is taken as the first energy at which ε₁ rises through zero with an ε₂ under 2, or under 5 if that zero is sharp. The strongest peak of energy loss can lie far higher. Over 8 eV ε₁ often grazes zero, so the plasmon can be many eV wide, and another zero could have counted. Its energy hasn't been tested against measurement."], "caution": "The crystal's structure or ground state is in some doubt; see the notes after the results.", "structure": {"cell": {"a": 3.066, "c": 15.89}, "sites": [["Ti", "1a", 0, 0, 0], ["Ti", "1d", 0.5, 0.5, 0.5], ["Ti", "2g", 0, 0, 0.1932], ["Ti", "2g", 0, 0, 0.3845], ["Ru", "2h", 0.5, 0.5, 0.0964], ["Ru", "2h", 0.5, 0.5, 0.2901]], "relaxed_in": "r²SCAN", "starting_structure": "a calculated one from the Alexandria database"}, "values": {"unscreened_plasma_energy_of_free_electrons_eV": 3.51, "least_unscreened_plasma_energy_over_polarisations_eV": 2.64, "polarisation_of_plasmon_and_onset": "across c", "lowest_plasmon_eV": 10.43, "interband_onset_eV": null, "reflectance_percent": {"450 nm": 59, "550 nm": 59, "633 nm": 58, "650 nm": 57}, "permittivity_at_633_nm": {"ε1": 18, "ε2": 34}, "interband_ε2": {"0.5 eV": 61, "0.75 eV": 37, "1 eV": 32, "1.25 eV": 25, "1.5 eV": 21, "2 eV": 34, "3 eV": 26, "5 eV": 13}, "colour_CIELAB": {"L*": 81, "a*": 0, "b*": 0, "C*": 0}, "sunlight_absorbed_by_an_opaque_piece_percent": 43, "daylight_through_a_10_nm_film_percent": 12, "width_of_hyperbolic_range_eV": 0.0, "absorption_of_a_small_sphere_in_water_um2_per_um3": {"400 to 700 nm": 7.7, "700 to 1350 nm": 4.0}, "mean_interband_ε2_from_800_to_2500_nm": 33}, "ground_state": {"method": "r²SCAN", "program": "dft", "energy_above_hull_meV_per_atom": 25, "magnetic_order": "none"}, "notes_on_the_results": {"notes": ["The free electrons' plasma energy is 3.51 eV (3.9 across c and 2.6 along c). The plasmon is given for light polarised across c, where the crystal conducts best. That polarisation's ε₁ first rises through zero at 0.92 eV, but with an ε₂ of 28 that is too damped to count as a plasmon. The lowest zero that is sharp, or has little loss, is the plasmon at 10.43 eV.", "Up to 8 eV, the mean ε₂ of the transitions between bands has a local peak of 35 at 2.1 eV. For light polarised across c, the ε₂ of the transitions between bands is already over 1 at 0.3 eV, the lowest energy that is looked at, so no onset is given. A clear window, in which it stays under 1 just above the plasmon, is looked for only where the plasmon lies under 5 eV.", "Between 0.5 and 5 eV, a small sphere of it in water absorbs with its most prominent peak at 1.40 eV, where its cross-section for each volume is 4.6 μm² per μm³ and ε is 7.1 + 24i for the polarisation that absorbs most. By 5 eV that cross-section has risen further, to 36. The sphere's plasmon needs ε₁ near −3.5 and a small ε₂.", "From 0.52 eV to 0.91 eV, ε₁ is negative for one polarisation and positive for another, and that is the widest of several such stretches. But to count as hyperbolic it has to be larger in size than ε₂ in both, and no such range is 0.05 eV wide. Within that stretch it comes nearest at 0.70 eV, where ε is −21 + 38i across c and 23 + 52i along c.", "The remaining notes are on the crystal's structure and ground state.", "The crystal lies 25 meV per atom above another structure of this formula, one from our own calculations in space group I4/mmm."]}, "run_times": {"this_property": ["r²SCAN single point with independent-particle optics (10 atoms, 392 k-points, 165 bands, k·p interpolation between the k-points): 1.9 min on 4 vCPUs (AMD EPYC)."]}}